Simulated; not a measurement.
{"formula": "K4ScPu3Te8", "space_group": "R-3m", "property": "magnetic ground state among collinear orders", "method": {"name": "r²SCAN+rVV10", "program": "dft", "known_error": "On compounds of Ce, Yb and the actinides in our tests, it told rightly whether a magnet has a net moment or is an antiferromagnet in 29 of 41, and gave moments to 30 of 43 that have no magnetic order."}, "notes": ["The moments are spins alone, and a site's is that within a sphere whose radius is about 0.4 of its atom's shortest bond.", "A label such as Te1 counts that element's sites, in the structure's order.", "The values with spin–orbit coupling rest on a further run, with no atom moved and the spins started along c. All the others leave it out. A small change in an actinide's spin doesn't show that the coupling matters little.", "A partly filled 5f shell has several states in r²SCAN, and a calculation can end in one that is up to 0.1 eV per atom above the lowest, with another gap and another ranking of the magnetic orders.", "The moments on plutonium are the spins alone, without the orbital moment, which opposes the spin and is usually as large or larger. The real moments on plutonium, and their order, may be quite different, or they may vanish. With five 5f electrons plutonium's real moment is about 1 μB at most, and with six it is zero, so a larger spin here doesn't mean a larger real moment.", "With moments on an open 5f shell, the gap in r²SCAN+rVV10 was typically one to two thirds of HSE06's in our tests, both without spin–orbit coupling, which may narrow them."], "caution": "Some of these results are doubtful; see the notes after them.", "structure": {"cell": {"a": 9.012, "c": 24.176}, "sites": [["K", "3a", 0, 0, 0], ["K", "9e", 0.5, 0, 0], ["Sc", "3b", 0, 0, 0.5], ["Pu", "9d", 0.5, 0, 0.5], ["Te", "6c", 0, 0, 0.2392], ["Te", "18h", 0.1593, 0.8407, 0.5694]], "relaxed_in": "r²SCAN+rVV10", "starting_structure": "a calculated one from the Alexandria database"}, "values": {"magnetic_order": "ferromagnetic", "kind_of_order_is_decided_in_this_method": false, "net_moment_μB_per_formula_unit": 15.0, "magnetisation_T": 0.31, "site_moments_μB": {"Pu": 4.97, "Te1": -0.09, "Te2": -0.06}, "with_spin_orbit": {"sizes_of_spin_moments_μB": {"Pu": 4.79}, "net_spin_moment_μB_per_formula_unit": 14.59}, "without_it_on_the_same_k_points": {"sizes_of_spin_moments_μB": {"Pu": 4.97}, "net_spin_moment_μB_per_formula_unit": 15.0}, "list_of_orders": null}, "ground_state": {"method": "r²SCAN+rVV10", "program": "dft", "energy_above_hull_meV_per_atom": 3}, "notes_on_the_results": {"notes": ["A run with spin–orbit coupling can settle in several states, so it was started both afresh and from the saved density of a run without the coupling. The start from the density gives the values with the coupling, since it ended 12 meV per Pu atom below the fresh start, which had a gap of 0.50 eV. These starts can't rule out a still lower state. Each run that read the density was on the DFT code, and its time includes a repeat of the run that saved it.", "The magnetic order is undecided, since the lowest states are too close to rank with confidence. One of them has opposed spins and no net moment, and the values are for another.", "No state is clearly lower than this one, of those found from six collinear starts. With the full k-points, and relaxed only where that promised a gain, the best other state lies 0.1 meV per Pu lower. That is so slight that parallel spins are shown by convention.", "The runs that ranked the magnetic orders may have filled the f orbitals differently, so the energies of the first, rougher runs aren't listed."]}}